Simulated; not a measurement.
{"property": "XPS core-level shifts at a defect", "host": "monoclinic ZrO₂", "formula": "ZrO2", "space_group": "P2_1/c", "defect": "F on a site of O next to Sr on a site of Zr", "symbol": "F_O–Sr_Zr(-1)", "charge": -1, "series": ["Core-level shifts of F in monoclinic ZrO₂", "Core-level shifts of Sr in monoclinic ZrO₂", "Core-level shifts of the host's atoms around a guest on a site of O next to Sr on a site of Zr in monoclinic ZrO₂"], "method": "Every value is calculated by DFT, and not measured, in the plane-wave PAW program VASP 6.6.1. The cell has 144 sites, on a lattice from r²SCAN in our DFT code, with one mean-value k-point, a cutoff of 410 eV and the PAW files F, O, Sr_sv and Zr_sv. The start is the lowest state of this charge in an earlier search of many sites, shapes and spins, in r²SCAN and HSE06. Its relaxation is in the meta-GGA r²SCAN, as a closed shell. That state's bonds, charges and core levels are used to choose at most three atoms, within 5.5 Å of the defect. On that structure, r²SCAN, the screened hybrid HSE06 and the GGA PBEsol give each one's binding energy as the difference of two total energies (ΔSCF), without and with a whole core hole. Its electron leaves the cell, the valence electrons relax, and the atoms and the other core electrons are held. The hole has no spin, and there is no spin–orbit coupling. Such an energy holds a constant of the PAW file, so only its shift is given, from a reference in the same supercell. Our own code aligns each cell with the perfect one by its far atoms' core levels, and takes out the potential of a charged defect's images, as Kumagai and Oba's point charges (Phys. Rev. B 89, 195205) in the crystal's calculated static permittivity. Bader charges are from critic2, with the smooth valence density summed in the whole density's basins, so they can differ from all-electron ones. The warm-ups start from neutral atoms' density, which in a charged cell draws a harmless warning from VASP's mixer (BRMIX).", "definitions": "A positive shift is to a higher binding energy. It's that between two peaks of one sample, with one Fermi level, in the limit of few defects. A defect that moves the Fermi level also moves all the peaks together, which isn't counted. A charged defect's own potential is counted, with no screening by free carriers or by a nearby defect of the other sign. The initial-state part is from the Kohn–Sham core level in the ground state, and the screening part is the rest, which is negative where the electrons screen the hole better than at the reference. The final state is the one that an SCF with a closed shell reached, and there are no satellites, widths or intensities. Few atoms lie beside a dilute defect, so a shift doesn't show that its peak could be seen. A small v is a vacancy.", "lab_check": "This method missed its lab check, whose mark was a mean miss of 25%. On 36 shifts of a host's atom with one or two known bonds changed, r²SCAN's mean miss was 0.63 eV, or 56% of the measured shifts' mean size (59% in HSE06 and 52% in PBEsol). Of the 34 that were measured at 0.3 eV or more, it gave 33 the right sign and 1 almost no shift, but it gave the smaller shift of Si–H in silicon the wrong sign. All are lines of O, C, Si, Ge or As, so no metal's line was checked, and none was measured at a lone defect in a bulk crystal. They are of the same bond at a surface, at an interface or in a film, where its strain, screening and charge differ. Our shift was too large in 13 of the 14 where our defect was charged (mostly O–H), and too small in 15 of the 22 where it was neutral. On 6 shifts between two forms of a guest, mostly in heavily doped or implanted samples, r²SCAN's mean miss was 2.55 eV (89%), with every sign right. Most of that miss is from two shifts in SiO₂ between forms of opposite charge, which it made about 2.5 times too large.", "known_error": "In our tests in r²SCAN, a cell about twice as large moved 35 shifts at 16 charged defects by a mean 0.02 eV (1.5% of their mean size) and at most 0.08, and 12 shifts at 6 neutral ones by a mean 0.04 eV (6%) and at most 0.15, at a deep defect in silicon. A cutoff of 600 eV with harder PAW files for the light elements moved 20 shifts by a mean 0.01 eV (0.7%). Like atoms' core levels in the perfect cells differ by up to 0.04 eV, and mostly by under 0.01, so a shift of under 0.1 eV means little. Searching 61 defects again, with three times the random moves, found a lower state at 7 of their 183 stable charges (4%).", "lines": [{"line": "F 1s", "atom": "F1", "which": "the defect's own F", "neighbours_in_r²SCAN": "2 Zr at 2.09 to 2.23 Å, 1 Sr at 2.31 Å and 3 O at 2.45 to 2.69 Å", "Bader_charge_in_r²SCAN_e": -0.8, "against": "the line of F_O(+1) in the same crystal", "shift_eV": {"r²SCAN": -0.65, "HSE06": -0.68, "PBEsol": -0.61}, "agreement_between_methods": "The three methods agree on the sign. They span 0.07 eV, or 11% of their mean size.", "parts_in_r²SCAN_eV": {"initial_state": -0.74, "screening": 0.09}, "alignment_and_images_included_in_r²SCAN_eV": -0.37, "reference_sites_in_r²SCAN": [{"neighbours": "3 Zr at 2.17 to 2.30 Å and 6 O at 2.50 to 2.80 Å", "Bader_charge_e": -0.8}]}, {"line": "Sr 3d", "atom": "Sr2", "which": "the defect's own Sr", "neighbours_in_r²SCAN": "6 O at 2.28 to 2.45 Å and 1 F at 2.31 Å", "Bader_charge_in_r²SCAN_e": 1.59, "against": "the line of Sr_Zr(-2) in the same crystal", "shift_eV": {"r²SCAN": 0.46, "HSE06": 0.48, "PBEsol": 0.44}, "agreement_between_methods": "The three methods agree on the sign. They span 0.04 eV, or 9% of their mean size.", "parts_in_r²SCAN_eV": {"initial_state": 0.41, "screening": 0.05}, "alignment_and_images_included_in_r²SCAN_eV": 0.16, "reference_sites_in_r²SCAN": [{"neighbours": "7 O at 2.28 to 2.47 Å", "Bader_charge_e": 1.58}]}, {"line": "O 1s", "atom": "O5", "which": "the O whose bonds the defect changes most, or one of several such, which is on or near a site of its own, 2.3 Å from the nearest part of the defect", "neighbours_in_r²SCAN": "2 Zr at 1.95 to 2.05 Å and 1 Sr at 2.28 Å", "Bader_charge_in_r²SCAN_e": -1.29, "against": "the line of O on the same kind of site in the perfect crystal", "shift_eV": {"r²SCAN": -0.58, "HSE06": -0.62, "PBEsol": -0.56}, "shift_from_the_mean_line_of_all_its_sites_eV": {"r²SCAN": -0.81, "HSE06": -0.87, "PBEsol": -0.79}, "agreement_between_methods": "The three methods agree on the sign. They span 0.06 eV, or 10% of their mean size.", "parts_in_r²SCAN_eV": {"initial_state": -0.65, "screening": 0.07}, "alignment_and_images_included_in_r²SCAN_eV": -0.21, "reference_sites_in_r²SCAN": [{"share": 0.5, "neighbours": "4 Zr at 2.15 to 2.27 Å", "Bader_charge_e": -1.36, "shift_from_the_mean_eV": 0.22}, {"is_this_atom's": true, "share": 0.5, "neighbours": "3 Zr at 2.05 to 2.16 Å", "Bader_charge_e": -1.3, "shift_from_the_mean_eV": -0.22}]}], "structure_in_r²SCAN": {"shape": "One F lies on a 3-fold site of O, with 2 Zr at 2.09 to 2.23 Å, 1 Sr at 2.31 Å and 3 O at 2.45 to 2.69 Å. One Sr lies on a 7-fold site of Zr, with 6 O at 2.28 to 2.45 Å and 1 F at 2.31 Å. Those two atoms are 2.31 Å apart. The site of O that holds F is of kind 2 of 2, which has 3 Zr at 2.05 to 2.16 Å in the perfect crystal.", "largest_force_eV_per_Å": 0.04, "triplet_above_the_closed_shell_at_this_structure_and_k_point_eV": 4.25, "nearest_and_most_shifted_atoms": {"columns": "atom, x, y and z (Å from the defect's middle), Bader charge (e), and initial-state shift (eV; F 1s, O 1s, Sr 3d and Zr 3d) from its own site in the perfect crystal, or for one of the defect's own atoms from its reference", "rows": ["F1 -0.634 -0.896 0.356 -0.80 -0.74", "Sr2 0.634 0.896 -0.356 +1.59 +0.41", "Zr3 -2.436 -1.908 0.044 +2.66 +0.06", "Zr4 0.220 -1.442 2.339 +2.66 +0.01", "O5 -1.382 1.895 -0.721 -1.29 -0.65", "O6 1.427 2.434 1.199 -1.35 -0.53", "O7 1.869 2.485 -1.661 -1.34 -0.43", "O8 -0.224 0.058 -2.456 -1.29 -0.58", "O9 2.339 -0.434 -1.482 -1.36 -0.63", "O10 1.786 -0.370 1.399 -1.35 -0.44", "O11 -1.567 -2.501 1.960 -1.31 -0.17", "O12 -1.138 -3.330 -0.660 -1.30 -0.06", "O13 -0.985 0.114 2.925 -1.31 -0.07", "O14 1.250 -2.960 1.053 -1.36 -0.12", "O15 -3.376 -0.281 1.264 -1.36 -0.06", "O16 -2.983 -0.383 -1.364 -1.36 -0.08", "Zr17 -2.335 3.413 0.054 +2.64 -0.37", "O18 -3.611 2.356 -1.619 -1.35 -0.43"]}, "references": {"F_O(+1)": "One F lies on a 3-fold site of O, with 3 Zr at 2.17 to 2.30 Å and 6 O at 2.50 to 2.80 Å. The site of O that holds F is of kind 2 of 2, which has 3 Zr at 2.05 to 2.16 Å in the perfect crystal.", "Sr_Zr(-2)": "One Sr lies on a 7-fold site of Zr, with 7 O at 2.28 to 2.47 Å."}, "primitive_cell_Å": ["5.1534 0.0000 -0.0098", "0.0000 5.2249 0.0000", "-0.8617 0.0000 5.2606"], "supercell_matrix": [[-1, -2, -1], [1, -2, 1], [-2, 1, 1]], "nearest_image_Å": 12.5}, "run_times": ["r²SCAN relaxation in VASP, with core levels and a triplet's single point, 3 runs (144 atoms): 848 to 2,032 s each on 16 vCPUs (AMD EPYC, Intel Xeon).", "r²SCAN relaxation of the perfect cell in VASP, with core levels and Bader charges (144 atoms): 405 s on 16 vCPUs (AMD EPYC).", "r²SCAN single point in VASP, and its Bader charges in critic2, 4 runs (144 atoms): 213 to 312 s each on 16 vCPUs (AMD EPYC, Intel Xeon).", "r²SCAN single points without a core hole and with each, in VASP, from a semilocal warm-up, 4 runs (144 atoms): 260 to 793 s each on 16 vCPUs (AMD EPYC, Intel Xeon).", "HSE06 single point without a core hole, in VASP, from a semilocal warm-up, 4 runs (144 atoms): 1,088 to 1,397 s each on 16 vCPUs (AMD EPYC).", "HSE06 single point with a core hole, in VASP, from a semilocal warm-up, 7 runs (144 atoms): 753 to 1,506 s each on 16 vCPUs (AMD EPYC, Intel Xeon).", "PBEsol single points without a core hole and with each, in VASP, from a semilocal warm-up, 4 runs (144 atoms): 249 to 523 s each on 16 vCPUs (AMD EPYC, Intel Xeon).", "PBEsol single point without a core hole, in VASP, from a semilocal warm-up (144 atoms): 140 s on 16 vCPUs (AMD EPYC)."]}